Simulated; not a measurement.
{"formula": "Tl", "space_group": "P6_3/mmc", "property": "the elastic constants, and the bulk, shear and Young's moduli", "method": {"name": "small strains, starting from the crystal as relaxed in revPBE", "program": "our DFT code", "run_in": "revPBE", "as_run": ["Our DFT code strained the relaxed crystal, in revPBE."], "in_general": "The cell is strained slightly along each independent direction, its atoms are relaxed, and the elastic constants are read from the stresses, in the ground state's own method and magnetic order. The moduli are Hill's means for a dense polycrystal at 0 K. They say how a perfect crystal gives at first, and nothing of when it yields or breaks. Our DFT code, VASP or ABINIT gives the forces and stresses, and our own scripts fit the constants to them. Outside our DFT code they also relax the atoms, and they correct VASP's stress for its cutoff."}, "notes": ["Our DFT code strained the relaxed crystal, in revPBE."], "structure": {"cell": {"a": 3.655, "c": 5.704}, "sites": [["Tl", "2c", "1/3", "2/3", 0.25]], "relaxed_in": "revPBE", "starting_structure": "a measured one from the Crystallography Open Database"}, "values": {"bulk_modulus_in_GPa": 22, "shear_modulus_in_GPa": 5, "Young's_modulus_in_GPa": 15}, "notes_on_the_results": {"notes": ["Elastic constants in GPa (atoms relaxed under strains of about 2%, x along a and y in the plane of a and b): C₁₁ = 26.3, C₁₂ = 19.9, C₁₃ = 17.3, C₃₃ = 38.9, C₄₄ = 6.8.", "A polycrystal, by Hill's mean: bulk modulus 22.1 GPa, shear modulus 5.4 GPa, Young's modulus 14.9 GPa, Poisson's ratio 0.39."]}, "run_times": {"this_calculation": ["Our DFT code, revPBE relaxation in a fixed cell for the elastic constants, 2 runs (2 atoms, 7,260 k-points, 1 step): 4 to 5 s each on 4 vCPUs (AMD EPYC).", "Our DFT code, revPBE relaxation in a fixed cell for the elastic constants, 2 runs (2 atoms, 7,260 k-points, 4 steps): 15 to 31 s each on 16 vCPUs (AMD EPYC).", "Together these used 13 vCPU-minutes."]}}